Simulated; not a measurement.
{"formula": "Cs6Cr2O7", "space_group": "P2_1/c", "property": "lattice thermal conductivity", "of": {"temperature_K": 600}, "method": {"name": "the phonons' Boltzmann equation with three-phonon, four-phonon and isotope scattering but none by spins, and wave-like tunnelling between branches, on forces from r²SCAN+U", "program": "The DFT code, phono3py 4.13 and FourPhonon 1.3, with our own scripts for the force constants", "known_error": "In our tests near 300 K, some in PBEsol, crystals that were too anharmonic for this method or had imaginary modes came out at 0.3 to 4 times the measured value."}, "notes": ["The crystal is taken as perfectly ordered, and any mixing of its elements on one kind of site, as in a solid solution, would usually lower the conductivity, and greatly if their masses differ widely.", "The forces are those of the antiferromagnetic state that was calculated, at 0 K. Heat that the spins carry is left out, and so is their scattering of phonons. That scattering would lower the lattice's part, above all where the spins are disordered. In our test at 300 K, MnF₂, MnO and MnTe, and NiO and Fe₂O₃ with a U, came out at 0.7 to 1.4 times their measured conductivities, but Cr₂O₃ at 3.4 times.", "An element's sites are numbered in the order in which the structure lists them.", "Wavevectors q are in the reciprocal axes of the conventional cell.", "The remaining notes are on the crystal's structure and ground state.", "In our tests on oxides, the gap in r²SCAN with a U missed measured ones by 0.5 eV on average, and was about as often too wide as too narrow.", "r²SCAN+U can choose the wrong magnetic order, or give one to a crystal that really has none."], "caution": "Some of these results are doubtful; see the notes after them.", "values": {"conductivity_W_per_m_K": null}, "structure": {"cell": {"a": 7.238, "b": 9.807, "c": 12.167, "beta": 125.62}, "sites": [["Cs", "4e", 0.0993, 0.215, 0.2204], ["Cs", "4e", 0.2967, 0.5263, 0.0494], ["Cs", "4e", 0.4595, 0.145, 0.0846], ["Cr", "4e", 0.1719, 0.6331, 0.6274], ["O", "2a", 0, 0, 0], ["O", "4e", 0.0012, 0.7189, 0.0687], ["O", "4e", 0.2313, 0.5828, 0.7835], ["O", "4e", 0.4228, 0.6598, 0.6386]], "relaxed_in": "r²SCAN+U (U = 1 eV on Cr)", "starting_structure": "a calculated one from the Materials Project"}, "ground_state": {"method": "r²SCAN+U", "program": "dft", "energy_above_hull_meV_per_atom": 0, "magnetic_order": "antiferromagnetic"}, "notes_on_the_results": {"notes": ["The conductivity isn't settled, since in displacements as large as thermal motion's at 600 K the cubic forces are 30.2% of the harmonic ones, and we trust force constants of the lattice at rest only up to 30%. The fitted force constants give no imaginary phonon.", "Its phonons' widths are on average 20.1% of their frequencies, counting none as over 100%, where we trust this perturbation theory only up to 8%. Without four-phonon scattering, whose calculated rates are unsure once they are so high, the mean width would be 9.4%. The solution itself came to 0.41 W/(m K), as a mean over directions. That and the figures below may be far off, and count as no values. In our tests, crystals that were too anharmonic mostly came out at 0.4 to 0.9 times their measured conductivities, but CuI at 4 times. The force constants were fitted to the forces in 70 randomly displaced supercells, with Born charges found by perturbation theory with PBEsol+U, on the crystal as relaxed in that, with a U of 2.8 eV on Cr.", "By direction, the solution came to 0.40 W/(m K) along a, 0.43 along b and 0.39 along c, and its principal values are 0.39, 0.43 and 0.43. The lowest lies 22° from c.", "The heat capacity is 1.69 MJ/(m³ K). In displacements as large as classical thermal motion's, the cubic forces are 30% of the harmonic ones. The strongest bonds set that figure, which says little of a loosely held atom. Over all the modes, most of which carry little heat, the phonons' widths are on average 20.1% of their frequencies, and would be 9.4% without four-phonon scattering. Four-phonon collisions make 36% of the scattering of those that carry the heat.", "Half of the heat is carried by phonons below 26 cm⁻¹, and nine tenths below 307, in a spectrum that reaches 787 and whose widest gap runs from 399 to 659. Half is carried by free paths of over 2.9 nm, in modes that hold 0.54% of the heat capacity. Half is carried by phonons that are faster than 1.5 km/s, and half by those that live longer than 1.9 ps. These medians follow whichever modes still carry the heat, so more scattering can raise them.", "By frequency, in steps of 50 cm⁻¹ from zero, the shares of the heat are 74, 9, 2, 1, 1, 2, 6 and 1%, with 5% above 400. By branch, counted from the lowest at each wavevector, the first 6 carry 25, 22, 19, 2, 1 and 2%, and the other 84 together 31%.", "These are the 8 modes with the largest shares of the heat on this mesh of 175 wavevectors, each with its number of equivalent wavevectors, its frequency, speed and lifetime, and their joint share: branch 3 at q = (0, 1/5, 0), ×2, 23 cm⁻¹, 3.2 km/s, 3.5 ps, 4.0%; branch 1 at q = (0, 1/5, 0), ×2, 12 cm⁻¹, 1.7 km/s, 10 ps, 3.2%; branch 3 at q = (1/7, 0, −1/5), ×2, 21 cm⁻¹, 2.9 km/s, 3.5 ps, 3.1%; branch 3 at q = (0, 0, 1/5), ×2, 22 cm⁻¹, 3.0 km/s, 3.0 ps, 2.8%; branch 3 at q = (0, 1/5, 1/5), ×4, 32 cm⁻¹, 2.8 km/s, 1.9 ps, 2.7%; branch 3 at q = (1/7, 0, 0), ×2, 26 cm⁻¹, 3.0 km/s, 2.7 ps, 2.6%; branch 2 at q = (1/7, 0, −1/5), ×2, 12 cm⁻¹, 1.8 km/s, 7.4 ps, 2.5%; branch 1 at q = (1/7, 0, −1/5), ×2, 12 cm⁻¹, 1.7 km/s, 8.2 ps, 2.5%. The modes nearest Γ also stand for the longer waves that the mesh misses, so their shares, and those of the lowest frequencies, depend on the mesh. The four-phonon rates are sampled at random, so the lifetime and share of a mode that is scattered mostly that way can be far off.", "It would be 21% higher without four-phonon scattering, the same with one isotope of each element, and the same by relaxation times. Tunnelling between modes gives 72% of it, or 0.30 W/(m K), which is left out of the shares of the heat above. Our own correction for the longest sound waves, which phono3py's mesh samples poorly, gives 5% of the conductivity. In grains of 100 nm, whose walls scatter every phonon, it is 0.41 W/(m K), or 100% as much. That includes 0.30 W/(m K) of tunnelling, which was calculated again with the walls' scattering added to the modes' widths. Of the heat in those grains, tunnelling aside, half is carried below 26 cm⁻¹ and nine tenths below 310, and the lowest three branches carry 64%. With tunnelling, the conductivity within such a grain is 0.39 W/(m K) along a, 0.42 along b and 0.39 along c. Tunnelling isn't calculated again for the mean values without four-phonon scattering and with one isotope of each element, but is held at 0.30 W/(m K).", "By the fitted force constants, the lowest optical mode at Γ is 32 cm⁻¹, with 96% of its kinetic energy on Cs (51% on Cs3 and 33% on Cs1); and the lowest mode of the waves that double the cell, at q = (0, 0, 1/2), is 24 cm⁻¹, with 83% of its kinetic energy on Cs (32% on Cs3 and 26% on Cs1). Under 40 cm⁻¹ the fit can be off by tens of cm⁻¹, and can hide a weak instability. A mode can be low because its atoms are heavy, so these shares needn't show which atom is held most loosely.", "At 600 K its phonons are strongly damped. Heat then also shifts their frequencies, which is left out, and can change the value by a third or more.", "A separate calculation of its harmonic spectrum, by frozen waves, found no imaginary mode at its own wavevectors."]}, "run_times": {"this_property": ["Drawing of randomly displaced supercells: 4 s on 4 vCPUs (Intel Xeon).", "r²SCAN+U single point, 74 runs (spin-polarised): from 29 s (90 atoms, 1 k-point) to 5.2 min (150 atoms, 4 k-points) on 16 vCPUs, summing to 2.0 h.", "PBEsol+U single point, 2 runs (30 atoms, 16 k-points, spin-polarised): 59 to 72 s each on 4 vCPUs (Intel Xeon).", "PBEsol+U single point (30 atoms, 54 k-points, spin-polarised): 35 s on 16 vCPUs (Intel Xeon).", "PBEsol+U search for the lowest filling of the orbitals (30 atoms, 4 k-points, spin-polarised, light settings): 2.0 min on 4 vCPUs (Intel Xeon).", "PBEsol+U relaxation (30 atoms, 16 k-points, spin-polarised, 5 steps): 21 s on 16 vCPUs (AMD EPYC).", "PBEsol+U single point with band energies, 2 runs (30 atoms, 54 k-points, spin-polarised): 1.9 min (bands at 60 k-points) and 1.9 min (bands at 26 k-points) on 16 vCPUs (Intel Xeon).", "PBEsol+U DFPT permittivity and Born charges with their ground state (30 atoms, 24 k-points, further k-points of its own for the field's response, spin-polarised): 1.9 min on 16 vCPUs (Intel Xeon).", "phono3py and FourPhonon, phonon Boltzmann transport with three-phonon scattering and randomly sampled four-phonon processes, after a fit of force constants to given forces (30 atoms, 175 three-phonon q-points): 7.2 min on 16 vCPUs (Intel Xeon).", "Together these used 35 vCPU-hours."]}}